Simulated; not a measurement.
{"formula": "Dy2Zn17", "space_group": "P6_3/mmc", "property": "electric field gradients and quadrupole couplings", "method": {"name": "r²SCAN", "program": "our DFT code", "known_error": "In our tests on 74 crystals, 83 quadrupole couplings of various elements lay typically 10% from the measured ones, and within 25% four times in five, though small ones can be far off."}, "notes": ["The gradients are for atoms at rest. Vzz is the tensor's principal value of largest size. A coupling is the size of eQVzz/h, for the isotope's tabulated quadrupole moment Q (Stone, IAEA, INDC(NDS)-0833, 2021). A site's number counts its element's sites in the structure's order.", "In our tests on five metals of lanthanides with 4f in the core, each relaxed in both codes, our DFT code's and VASP's gradients at atoms other than the lanthanide and Pt differed by up to a quarter, and small ones and their asymmetries by more.", "Any hyperfine field from the 4f moments of Dy is left out.", "The remaining notes are on the crystal's structure and ground state.", "Dy is calculated as trivalent, with its 4f electrons held in the core, so their moment and levels are left out. Its PAW file is pslibrary's, regenerated with an added f projector that was set by agreement with VASP."], "caution": "Some of these results are doubtful; see the notes after them.", "values": {"sites": {"Dy1": {"Vzz_1e21_V_per_m2": null}, "Dy2": {"Vzz_1e21_V_per_m2": null}, "Zn1": {"Vzz_1e21_V_per_m2": -2.8, "asymmetry": 0.0, "Vzz_axis": "along c (towards a neighbouring Zn)", "isotope": "67Zn", "quadrupole_coupling_size_MHz": 8.26, "highest_NQR_line_MHz": 2.48}, "Zn2": {"Vzz_1e21_V_per_m2": -1.37, "asymmetry": 0.1, "Vzz_axis": "at 41° to its shortest bond (to Zn)", "isotope": "67Zn", "quadrupole_coupling_size_MHz": 4.03, "highest_NQR_line_MHz": 1.21}, "Zn3": {"Vzz_1e21_V_per_m2": -3.16, "asymmetry": 0.84, "Vzz_axis": "at right angles to c", "isotope": "67Zn", "quadrupole_coupling_size_MHz": 9.33, "highest_NQR_line_MHz": 2.54}, "Zn4": {"Vzz_1e21_V_per_m2": 1.43, "asymmetry": 0.26, "Vzz_axis": "at 87° to its shortest bond (to Zn)", "isotope": "67Zn", "quadrupole_coupling_size_MHz": 4.21, "highest_NQR_line_MHz": 1.25}}}, "structure": {"cell": {"a": 8.845, "c": 8.627}, "sites": [["Dy", "2b", 0, 0, 0.25], ["Dy", "2c", "1/3", "2/3", 0.25], ["Zn", "4f", "1/3", "2/3", 0.6012], ["Zn", "6g", 0.5, 0, 0], ["Zn", "12j", 0.3684, 0.0392, 0.25], ["Zn", "12k", 0.1621, 0.3242, 0.02]], "relaxed_in": "r²SCAN", "starting_structure": "a calculated one from the Materials Project"}, "ground_state": {"method": "r²SCAN", "program": "our DFT code", "energy_above_hull_meV_per_atom": 0, "magnetic_order_without_4f_moments": "none"}, "notes_on_the_results": {"notes": ["In 10²¹ V/m², Vzz comes out as +3.21 (asymmetry 0.00) at Dy1 and −4.18 (asymmetry 0.00) at Dy2. That isn't given as a value, since the 4f electrons are frozen as a round shell, which leaves out their own gradient.", "Where the asymmetry is near 1, Vzz's sign and axis say little."]}, "run_times": {"this_property": ["Our DFT code, r²SCAN single point with electric field gradients, 2 runs (38 atoms): 15 s (5×5×5 k-mesh) and 77 s (6×6×6 k-mesh) on 16 vCPUs."]}}